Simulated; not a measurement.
{"material": "amorphous AlGaO₃ on GaN", "family": "amorphous insulators on GaN and silicon carbide", "design": {"channel": "GaN", "host": "Ga", "guest": "Al", "share": 0.5, "nitrogen": 0}, "what": "one periodic stack of amorphous AlGaO₃ and GaN(0001), with two interfaces", "formula": "Al26Ga146H18N120O87", "method": "Quenched from the melt with the learned potential PET-MAD, and partly relaxed in r²SCAN with the channel's inner planes held. The barriers use this stack's line-up, HSE06 edges for the channel, and dielectric-dependent PBE0 edges for the vibrating glass. The channel is two mirrored halves, whose backs are capped with hydrogen and face each other across a gap.", "check_against_measurements": {"summary": "Barriers for holes were compared with 18 photoemission values from three groups, mostly of simple oxides on GaN. A change of insulator within one group's values was 0.63 eV off, against 1.03 eV for predicting no change, but among the metal oxides alone it was hardly better than predicting no change. Barriers for electrons failed the same check (1.6 eV off, no better than no change), and oxynitrides, the interface's own dipole and the other properties are unchecked.", "properties": {"barrier for holes": {"bar": "missed, with an error in a change of 0.63 eV, where 0.5 was allowed and predicting no change gives 1.03", "least_change_taken_as_resolved": "0.65 eV"}}, "failed": {"barrier for electrons": "an error in a change of 1.63 eV, against a bar of 0.50 and 1.60 for predicting no change"}}, "caveats": ["The hybrid's gaps of these glasses can miss those of real films by about 2 eV either way. Silica's is 9.9 eV against a measured 8.9 (Afanas'ev and Stesmans, 2000), and MgO's barriers on GaN are 2.3 eV for holes and 0.1 for electrons, against a measured 1.2 and 2.8 (Supardan and colleagues, 2019)."], "caution": "Some of these results are doubtful; see the notes after them.", "against_photoemission": "This very pair wasn't compared. In the check's Al₂O₃ on GaN, the insulator's conduction edge over the channel's valence edge is 0.13 eV above the median of 3 series of measurements (whose values span 0.8 eV), and the barrier for holes is within 0.1 eV of the median of 2 series of measurements (whose values span 0.8 eV). In the check's Al₀.₆₄Ti₀.₃₆O₁.₆₈ on GaN, the insulator's conduction edge over the channel's valence edge is 1.55 eV above one group's measured value, and the barrier for holes is 0.66 eV above one group's measured value. In the check's Ga₂O₃ on GaN, the insulator's conduction edge over the channel's valence edge is 0.38 eV below one group's measured value, and the barrier for holes is within 0.1 eV of one group's measured value. This design may miss by another amount.", "quench_ps": 13.8, "barriers_ev": {"electrons": 0.811, "holes": 1.86}, "r2scan_gap_at_one_k_point_ev": 2.238, "largest_force_left_ev_angstrom": 0.024, "structure_from_learned_potential": {"lattice_angstrom": [[9.567, 5.524, 0.0], [-9.567, 5.524, 0.0], [0.0, 0.0, 46.244]], "sites_fractional": [["Ga", 0.9985, 0.4989, 0.6041], ["Ga", 0.1664, 0.8323, 0.6074], ["Ga", 0.9989, 0.9991, 0.6056], ["Ga", 0.1687, 0.3385, 0.6044], ["Ga", 0.3355, 0.6657, 0.6088], ["Ga", 0.332, 0.1655, 0.6078], ["Ga", 0.494, 0.4934, 0.6092], ["Ga", 0.6649, 0.8244, 0.6093], ["Ga", 0.4995, 0.9981, 0.6067], ["Ga", 0.6609, 0.3274, 0.6047], ["Ga", 0.8297, 0.663, 0.6056], ["Ga", 0.832, 0.1602, 0.6052], ["N", 0.1666, 0.6667, 0.5931], ["N", 0.3328, 0.9989, 0.5933], ["N", 0.1661, 0.1674, 0.5932], ["N", 0.3347, 0.5013, 0.5918], ["N", 0.5023, 0.8324, 0.5945], ["N", 0.4946, 0.3263, 0.5919], ["N", 0.6628, 0.6608, 0.5931], ["N", 0.8296, 0.9927, 0.5927], ["N", 0.6655, 0.1606, 0.5925], ["N", 0.8295, 0.4966, 0.5919], ["N", 0.9993, 0.8308, 0.5935], ["N", 0.9958, 0.3293, 0.5919], ["Ga", 0.1677, 0.6673, 0.5508], ["Ga", 0.3336, 0.0004, 0.5509], ["Ga", 0.1673, 0.1671, 0.5506], ["Ga", 0.3347, 0.5011, 0.5505], ["Ga", 0.5007, 0.8327, 0.5516], ["Ga", 0.4987, 0.3328, 0.5504], ["Ga", 0.6652, 0.6656, 0.5512], ["Ga", 0.8321, 0.9981, 0.5506], ["Ga", 0.6663, 0.1655, 0.5503], ["Ga", 0.8326, 0.4997, 0.55], ["Ga", 0.0001, 0.8326, 0.5507], ["Ga", 0.9995, 0.3327, 0.5499], ["N", 0.0, 0.5, 0.5367], ["N", 0.1667, 0.8333, 0.5367], ["N", 0.0, 0.0, 0.5367], ["N", 0.1667, 0.3333, 0.5367], ["N", 0.3333, 0.6667, 0.5367], ["N", 0.3333, 0.1667, 0.5367], ["N", 0.5, 0.5, 0.5367], ["N", 0.6667, 0.8333, 0.5367], ["N", 0.5, 0.0, 0.5367], ["N", 0.6667, 0.3333, 0.5367], ["N", 0.8333, 0.6667, 0.5367], ["N", 0.8333, 0.1667, 0.5367], ["Ga", 0.0, 0.5, 0.4944], ["Ga", 0.1667, 0.8333, 0.4944], ["Ga", 0.0, 0.0, 0.4944], ["Ga", 0.1667, 0.3333, 0.4944], ["Ga", 0.3333, 0.6667, 0.4944], ["Ga", 0.3333, 0.1667, 0.4944], ["Ga", 0.5, 0.5, 0.4944], ["Ga", 0.6667, 0.8333, 0.4944], ["Ga", 0.5, 0.0, 0.4944], ["Ga", 0.6667, 0.3333, 0.4944], ["Ga", 0.8333, 0.6667, 0.4944], ["Ga", 0.8333, 0.1667, 0.4944], ["N", 0.1667, 0.6667, 0.4806], ["N", 0.3333, 1.0, 0.4806], ["N", 0.1667, 0.1667, 0.4806], ["N", 0.3333, 0.5, 0.4806], ["N", 0.5, 0.8333, 0.4806], ["N", 0.5, 0.3333, 0.4806], ["N", 0.6667, 0.6667, 0.4806], ["N", 0.8333, 1.0, 0.4806], ["N", 0.6667, 0.1667, 0.4806], ["N", 0.8333, 0.5, 0.4806], ["N", 0.0, 0.8333, 0.4806], ["N", 1.0, 0.3333, 0.4806], ["Ga", 0.1667, 0.6667, 0.4382], ["Ga", 0.3333, 1.0, 0.4382], ["Ga", 0.1667, 0.1667, 0.4382], ["Ga", 0.3333, 0.5, 0.4382], ["Ga", 0.5, 0.8333, 0.4382], ["Ga", 0.5, 0.3333, 0.4382], ["Ga", 0.6667, 0.6667, 0.4382], ["Ga", 0.8333, 1.0, 0.4382], ["Ga", 0.6667, 0.1667, 0.4382], ["Ga", 0.8333, 0.5, 0.4382], ["Ga", 0.0, 0.8333, 0.4382], ["Ga", 1.0, 0.3333, 0.4382], ["N", 0.0, 0.5, 0.4244], ["N", 0.1667, 0.8333, 0.4244], ["N", 0.0, 0.0, 0.4244], ["N", 0.1667, 0.3333, 0.4244], ["N", 0.3333, 0.6667, 0.4244], ["N", 0.3333, 0.1667, 0.4244], ["N", 0.5, 0.5, 0.4244], ["N", 0.6667, 0.8333, 0.4244], ["N", 0.5, 0.0, 0.4244], ["N", 0.6667, 0.3333, 0.4244], ["N", 0.8333, 0.6667, 0.4244], ["N", 0.8333, 0.1667, 0.4244], ["Ga", 0.0, 0.5, 0.3821], ["Ga", 0.1667, 0.8333, 0.3821], ["Ga", 0.0, 0.0, 0.3821], ["Ga", 0.1667, 0.3333, 0.3821], ["Ga", 0.3333, 0.6667, 0.3821], ["Ga", 0.3333, 0.1667, 0.3821], ["Ga", 0.5, 0.5, 0.3821], ["Ga", 0.6667, 0.8333, 0.3821], ["Ga", 0.5, 0.0, 0.3821], ["Ga", 0.6667, 0.3333, 0.3821], ["Ga", 0.8333, 0.6667, 0.3821], ["Ga", 0.8333, 0.1667, 0.3821], ["N", 0.1667, 0.6667, 0.3682], ["N", 0.3333, 1.0, 0.3682], ["N", 0.1667, 0.1667, 0.3682], ["N", 0.3333, 0.5, 0.3682], ["N", 0.5, 0.8333, 0.3682], ["N", 0.5, 0.3333, 0.3682], ["N", 0.6667, 0.6667, 0.3682], ["N", 0.8333, 1.0, 0.3682], ["N", 0.6667, 0.1667, 0.3682], ["N", 0.8333, 0.5, 0.3682], ["N", 0.0, 0.8333, 0.3682], ["N", 1.0, 0.3333, 0.3682], ["H", 0.3333, 1.0, 0.3462], ["H", 0.1667, 0.1667, 0.3462], ["H", 0.3333, 0.5, 0.3462], ["H", 0.5, 0.8333, 0.3462], ["H", 0.6667, 0.6667, 0.3462], ["H", 0.6667, 0.1667, 0.3462], ["H", 0.8333, 0.5, 0.3462], ["H", 0.0, 0.8333, 0.3462], ["H", 1.0, 0.3333, 0.3462], ["Ga", 0.0105, 0.5013, 0.9987], ["Ga", 0.1745, 0.8372, 0.9969], ["Ga", 0.9972, 0.9927, 0.0004], ["Ga", 0.1614, 0.3245, 0.0003], ["Ga", 0.3382, 0.6653, 0.9985], ["Ga", 0.3325, 0.1643, 0.9992], ["Ga", 0.5019, 0.4978, 0.9995], ["Ga", 0.6689, 0.8316, 0.9986], ["Ga", 0.5031, 0.0037, 0.001], ["Ga", 0.6717, 0.3352, 0.0004], ["Ga", 0.8357, 0.6646, 0.9991], ["Ga", 0.8312, 0.1657, 0.0045], ["N", 0.174, 0.6709, 0.0123], ["N", 0.3342, 0.0005, 0.0138], ["N", 0.1658, 0.1606, 0.014], ["N", 0.3318, 0.4938, 0.0127], ["N", 0.5032, 0.8343, 0.0128], ["N", 0.5001, 0.3307, 0.0129], ["N", 0.6682, 0.6645, 0.014], ["N", 0.8331, 0.9965, 0.0141], ["N", 0.6648, 0.1686, 0.0162], ["N", 0.8416, 0.5009, 0.013], ["N", 0.004, 0.8288, 0.0129], ["N", 0.0027, 0.3338, 0.0152], ["Ga", 0.1679, 0.6679, 0.0551], ["Ga", 0.3328, 0.9998, 0.0558], ["Ga", 0.1668, 0.1659, 0.056], ["Ga", 0.3332, 0.4992, 0.0554], ["Ga", 0.5007, 0.8334, 0.0554], ["Ga", 0.4998, 0.3327, 0.0556], ["Ga", 0.6671, 0.6665, 0.0558], ["Ga", 0.8331, 0.9985, 0.0563], ["Ga", 0.6656, 0.167, 0.0573], ["Ga", 0.835, 0.5004, 0.0555], ["Ga", 0.0011, 0.8322, 0.0554], ["Ga", 0.0012, 0.3345, 0.0567], ["N", 0.0, 0.5, 0.07], ["N", 0.1667, 0.8333, 0.07], ["N", 0.0, 0.0, 0.07], ["N", 0.1667, 0.3333, 0.07], ["N", 0.3333, 0.6667, 0.07], ["N", 0.3333, 0.1667, 0.07], ["N", 0.5, 0.5, 0.07], ["N", 0.6667, 0.8333, 0.07], ["N", 0.5, 0.0, 0.07], ["N", 0.6667, 0.3333, 0.07], ["N", 0.8333, 0.6667, 0.07], ["N", 0.8333, 0.1667, 0.07], ["Ga", 0.0, 0.5, 0.1123], ["Ga", 0.1667, 0.8333, 0.1123], ["Ga", 0.0, 0.0, 0.1123], ["Ga", 0.1667, 0.3333, 0.1123], ["Ga", 0.3333, 0.6667, 0.1123], ["Ga", 0.3333, 0.1667, 0.1123], ["Ga", 0.5, 0.5, 0.1123], ["Ga", 0.6667, 0.8333, 0.1123], ["Ga", 0.5, 0.0, 0.1123], ["Ga", 0.6667, 0.3333, 0.1123], ["Ga", 0.8333, 0.6667, 0.1123], ["Ga", 0.8333, 0.1667, 0.1123], ["N", 0.1667, 0.6667, 0.1262], ["N", 0.3333, 1.0, 0.1262], ["N", 0.1667, 0.1667, 0.1262], ["N", 0.3333, 0.5, 0.1262], ["N", 0.5, 0.8333, 0.1262], ["N", 0.5, 0.3333, 0.1262], ["N", 0.6667, 0.6667, 0.1262], ["N", 0.8333, 1.0, 0.1262], ["N", 0.6667, 0.1667, 0.1262], ["N", 0.8333, 0.5, 0.1262], ["N", 0.0, 0.8333, 0.1262], ["N", 1.0, 0.3333, 0.1262], ["Ga", 0.1667, 0.6667, 0.1685], ["Ga", 0.3333, 1.0, 0.1685], ["Ga", 0.1667, 0.1667, 0.1685], ["Ga", 0.3333, 0.5, 0.1685], ["Ga", 0.5, 0.8333, 0.1685], ["Ga", 0.5, 0.3333, 0.1685], ["Ga", 0.6667, 0.6667, 0.1685], ["Ga", 0.8333, 1.0, 0.1685], ["Ga", 0.6667, 0.1667, 0.1685], ["Ga", 0.8333, 0.5, 0.1685], ["Ga", 0.0, 0.8333, 0.1685], ["Ga", 1.0, 0.3333, 0.1685], ["N", 0.0, 0.5, 0.1823], ["N", 0.1667, 0.8333, 0.1823], ["N", 0.0, 0.0, 0.1823], ["N", 0.1667, 0.3333, 0.1823], ["N", 0.3333, 0.6667, 0.1823], ["N", 0.3333, 0.1667, 0.1823], ["N", 0.5, 0.5, 0.1823], ["N", 0.6667, 0.8333, 0.1823], ["N", 0.5, 0.0, 0.1823], ["N", 0.6667, 0.3333, 0.1823], ["N", 0.8333, 0.6667, 0.1823], ["N", 0.8333, 0.1667, 0.1823], ["Ga", 0.0, 0.5, 0.2247], ["Ga", 0.1667, 0.8333, 0.2247], ["Ga", 0.0, 0.0, 0.2247], ["Ga", 0.1667, 0.3333, 0.2247], ["Ga", 0.3333, 0.6667, 0.2247], ["Ga", 0.3333, 0.1667, 0.2247], ["Ga", 0.5, 0.5, 0.2247], ["Ga", 0.6667, 0.8333, 0.2247], ["Ga", 0.5, 0.0, 0.2247], ["Ga", 0.6667, 0.3333, 0.2247], ["Ga", 0.8333, 0.6667, 0.2247], ["Ga", 0.8333, 0.1667, 0.2247], ["N", 0.1667, 0.6667, 0.2385], ["N", 0.3333, 1.0, 0.2385], ["N", 0.1667, 0.1667, 0.2385], ["N", 0.3333, 0.5, 0.2385], ["N", 0.5, 0.8333, 0.2385], ["N", 0.5, 0.3333, 0.2385], ["N", 0.6667, 0.6667, 0.2385], ["N", 0.8333, 1.0, 0.2385], ["N", 0.6667, 0.1667, 0.2385], ["N", 0.8333, 0.5, 0.2385], ["N", 0.0, 0.8333, 0.2385], ["N", 1.0, 0.3333, 0.2385], ["H", 0.3333, 1.0, 0.2605], ["H", 0.1667, 0.1667, 0.2605], ["H", 0.3333, 0.5, 0.2605], ["H", 0.5, 0.8333, 0.2605], ["H", 0.6667, 0.6667, 0.2605], ["H", 0.6667, 0.1667, 0.2605], ["H", 0.8333, 0.5, 0.2605], ["H", 0.0, 0.8333, 0.2605], ["H", 1.0, 0.3333, 0.2605], ["Ga", 0.2281, 0.7894, 0.7295], ["Ga", 0.6026, 0.1619, 0.6693], ["O", 0.0612, 0.495, 0.9603], ["O", 0.7226, 0.8302, 0.6487], ["O", 0.4249, 0.6478, 0.7857], ["O", 0.8714, 0.9387, 0.8573], ["Ga", 0.6764, 0.0998, 0.78], ["Al", 0.666, 0.5858, 0.8867], ["O", 0.0409, 0.7159, 0.7221], ["Al", 0.715, 0.4705, 0.7767], ["O", 0.5894, 0.8397, 0.8336], ["O", 0.6452, 0.0225, 0.8779], ["O", 0.5424, 0.4343, 0.6448], ["O", 0.783, 0.1139, 0.7461], ["O", 0.5448, 0.1299, 0.757], ["O", 0.1088, 0.2604, 0.9618], ["O", 0.9669, 0.4785, 0.6441], ["O", 0.5932, 0.5607, 0.6936], ["O", 0.1589, 0.026, 0.8576], ["O", 0.0474, 0.2597, 0.7426], ["O", 0.0941, 0.1748, 0.8083], ["O", 0.7349, 0.3026, 0.8642], ["O", 0.6744, 0.8104, 0.9591], ["Al", 0.157, 0.006, 0.6627], ["O", 0.1732, 0.4027, 0.6418], ["O", 0.3929, 0.3692, 0.8077], ["Al", 0.377, 0.0488, 0.9399], ["O", 0.9172, 0.9269, 0.753], ["Ga", 0.7752, 0.3147, 0.8246], ["Ga", 0.3259, 0.5407, 0.6661], ["O", 0.6817, 0.357, 0.9597], ["Ga", 0.3577, 0.0859, 0.7647], ["O", 0.7259, 0.1881, 0.6989], ["O", 0.3502, 0.2324, 0.7517], ["O", 0.0203, 0.8528, 0.8046], ["O", 0.8028, 0.6556, 0.8618], ["O", 0.2643, 0.6768, 0.7526], ["Al", 0.4049, 0.3886, 0.7684], ["O", 0.2593, 0.3713, 0.863], ["O", 0.277, 0.9855, 0.9067], ["Ga", 0.1389, 0.802, 0.9211], ["Al", 0.5594, 0.9755, 0.8455], ["O", 0.3115, 0.1562, 0.6485], ["Al", 0.135, 0.1278, 0.9456], ["O", 0.8121, 0.1914, 0.9667], ["O", 0.378, 0.9253, 0.8534], ["O", 0.9921, 0.97, 0.9602], ["Al", 0.6384, 0.6246, 0.6586], ["O", 0.5371, 0.1644, 0.9173], ["Al", 0.8159, 0.4814, 0.6577], ["O", 0.7682, 0.4093, 0.7465], ["O", 0.2996, 0.6181, 0.8456], ["Al", 0.0178, 0.6833, 0.8123], ["O", 0.4533, 0.2074, 0.8611], ["Ga", 0.8092, 0.0381, 0.8832], ["O", 0.3007, 0.1467, 0.9579], ["Al", 0.3148, 0.0309, 0.8702], ["O", 0.8391, 0.0131, 0.7007], ["Ga", 0.0093, 0.9605, 0.8869], ["O", 0.8024, 0.6281, 0.6455], ["Al", 0.329, 0.8493, 0.6636], ["O", 0.3355, 0.4644, 0.7458], ["Ga", 0.2295, 0.3516, 0.8236], ["O", 0.2175, 0.7064, 0.9066], ["Ga", 0.6398, 0.2516, 0.7252], ["O", 0.8642, 0.151, 0.6457], ["O", 0.5848, 0.4993, 0.7606], ["O", 0.8194, 0.2494, 0.9192], ["O", 0.2992, 0.3593, 0.6858], ["O", 0.5833, 0.7433, 0.7329], ["Al", 0.2543, 0.6149, 0.7897], ["O", 0.8617, 0.9614, 0.912], ["Ga", 0.9767, 0.3121, 0.9456], ["Al", 0.8852, 0.1866, 0.7153], ["O", 0.9844, 0.8167, 0.9119], ["O", 0.1132, 0.9971, 0.6981], ["O", 0.2099, 0.9243, 0.7513], ["Ga", 0.4626, 0.252, 0.8215], ["Ga", 0.8977, 0.3477, 0.8868], ["O", 0.1872, 0.709, 0.8065], ["Al", 0.6739, 0.5036, 0.9431], ["O", 0.5252, 0.5072, 0.9592], ["O", 0.8166, 0.4744, 0.6937], ["Ga", 0.2306, 0.5811, 0.9302], ["O", 0.2229, 0.8703, 0.9575], ["Al", 0.5258, 0.657, 0.9413], ["O", 0.6488, 0.9197, 0.776], ["Al", 0.5941, 0.2724, 0.8873], ["Ga", 0.7268, 0.7706, 0.8439], ["Ga", 0.1971, 0.3749, 0.7165], ["O", 0.8068, 0.6805, 0.7354], ["O", 0.3462, 0.869, 0.7001], ["O", 0.9427, 0.5236, 0.8942], ["Ga", 0.2402, 0.7399, 0.8489], ["O", 0.0783, 0.7455, 0.8515], ["Ga", 0.1311, 0.0299, 0.8178], ["Al", 0.5802, 0.7775, 0.7985], ["O", 0.3717, 0.6548, 0.9595], ["Al", 0.8553, 0.9924, 0.6632], ["O", 0.8539, 0.251, 0.7957], ["O", 0.1306, 0.1459, 0.9072], ["O", 0.0088, 0.0043, 0.6461], ["Al", 0.674, 0.1971, 0.9444], ["O", 0.6339, 0.4332, 0.9045], ["O", 0.6795, 0.6728, 0.9187], ["O", 0.4828, 0.6161, 0.6415], ["Al", 0.3926, 0.6424, 0.7375], ["O", 0.113, 0.3988, 0.9134], ["O", 0.7164, 0.7362, 0.8036], ["Ga", 0.0169, 0.2621, 0.7815], ["O", 0.8237, 0.6604, 0.9589], ["O", 0.6943, 0.3095, 0.6437], ["O", 0.5133, 0.2295, 0.6945], ["Al", 0.8723, 0.57, 0.7243], ["Al", 0.9249, 0.5985, 0.8639], ["O", 0.1582, 0.4315, 0.7981], ["O", 0.0216, 0.3227, 0.695], ["O", 0.3201, 0.0869, 0.8055], ["Al", 0.8371, 0.8241, 0.9384], ["Ga", 0.8669, 0.7804, 0.779], ["O", 0.4007, 0.5932, 0.9108], ["O", 0.516, 0.0555, 0.9626], ["Ga", 0.4297, 0.3165, 0.674], ["O", 0.304, 0.6944, 0.6474], ["O", 0.9177, 0.5073, 0.8308], ["O", 0.958, 0.2242, 0.8725], ["Ga", 0.3873, 0.5718, 0.872], ["O", 0.2944, 0.5779, 0.7035], ["O", 0.6421, 0.3564, 0.8064], ["O", 0.8795, 0.6174, 0.7846], ["Al", 0.6304, 0.6113, 0.7287], ["Ga", 0.9982, 0.3376, 0.6573], ["O", 0.4917, 0.9988, 0.6483], ["O", 0.6136, 0.1075, 0.8183], ["Ga", 0.7467, 0.929, 0.7399], ["Al", 0.1255, 0.2837, 0.8892], ["O", 0.1885, 0.8709, 0.6479], ["Ga", 0.0466, 0.8962, 0.7296], ["O", 0.5626, 0.6099, 0.8612]]}, "structure_after_r2scan": {"lattice_angstrom": [[9.567, 5.524, 0.0], [-9.567, 5.524, 0.0], [0.0, 0.0, 46.244]], "sites_fractional": [["Ga", 0.9993, 0.4999, 0.6035], ["Ga", 0.1668, 0.8337, 0.6078], ["Ga", 0.9987, 0.0004, 0.6059], ["Ga", 0.1676, 0.3389, 0.604], ["Ga", 0.3363, 0.6696, 0.6081], ["Ga", 0.3318, 0.1671, 0.6086], ["Ga", 0.4932, 0.4945, 0.6085], ["Ga", 0.6647, 0.8259, 0.6095], ["Ga", 0.4998, 0.0008, 0.6074], ["Ga", 0.6613, 0.3294, 0.6054], ["Ga", 0.8299, 0.664, 0.6059], ["Ga", 0.8317, 0.1611, 0.6054], ["N", 0.1666, 0.6687, 0.5928], ["N", 0.3329, 0.0005, 0.5937], ["N", 0.1662, 0.1682, 0.5933], ["N", 0.334, 0.5029, 0.5917], ["N", 0.5038, 0.836, 0.5944], ["N", 0.4947, 0.3265, 0.5921], ["N", 0.6632, 0.6624, 0.5933], ["N", 0.8296, 0.9938, 0.5929], ["N", 0.6657, 0.1629, 0.5929], ["N", 0.8293, 0.4978, 0.5919], ["N", 0.9995, 0.8321, 0.5938], ["N", 0.9952, 0.3296, 0.5916], ["Ga", 0.1676, 0.6679, 0.5507], ["Ga", 0.3336, 0.0007, 0.5512], ["Ga", 0.1675, 0.1671, 0.5507], ["Ga", 0.3346, 0.5012, 0.5503], ["Ga", 0.5011, 0.8337, 0.5515], ["Ga", 0.4987, 0.3324, 0.5506], ["Ga", 0.6655, 0.666, 0.5512], ["Ga", 0.8322, 0.9983, 0.5507], ["Ga", 0.6662, 0.1658, 0.5505], ["Ga", 0.8322, 0.4998, 0.5501], ["Ga", 0.0002, 0.8328, 0.5509], ["Ga", 0.9993, 0.3325, 0.5497], ["N", 0.0, 0.5, 0.5367], ["N", 0.1667, 0.8333, 0.5367], ["N", 0.0, 0.0, 0.5367], ["N", 0.1667, 0.3333, 0.5367], ["N", 0.3333, 0.6667, 0.5367], ["N", 0.3333, 0.1667, 0.5367], ["N", 0.5, 0.5, 0.5367], ["N", 0.6667, 0.8333, 0.5367], ["N", 0.5, 0.0, 0.5367], ["N", 0.6667, 0.3333, 0.5367], ["N", 0.8333, 0.6667, 0.5367], ["N", 0.8333, 0.1667, 0.5367], ["Ga", 0.0, 0.5, 0.4944], ["Ga", 0.1667, 0.8333, 0.4944], ["Ga", 0.0, 0.0, 0.4944], ["Ga", 0.1667, 0.3333, 0.4944], ["Ga", 0.3333, 0.6667, 0.4944], ["Ga", 0.3333, 0.1667, 0.4944], ["Ga", 0.5, 0.5, 0.4944], ["Ga", 0.6667, 0.8333, 0.4944], ["Ga", 0.5, 0.0, 0.4944], ["Ga", 0.6667, 0.3333, 0.4944], ["Ga", 0.8333, 0.6667, 0.4944], ["Ga", 0.8333, 0.1667, 0.4944], ["N", 0.1667, 0.6667, 0.4806], ["N", 0.3333, 1.0, 0.4806], ["N", 0.1667, 0.1667, 0.4806], ["N", 0.3333, 0.5, 0.4806], ["N", 0.5, 0.8333, 0.4806], ["N", 0.5, 0.3333, 0.4806], ["N", 0.6667, 0.6667, 0.4806], ["N", 0.8333, 1.0, 0.4806], ["N", 0.6667, 0.1667, 0.4806], ["N", 0.8333, 0.5, 0.4806], ["N", 0.0, 0.8333, 0.4806], ["N", 1.0, 0.3333, 0.4806], ["Ga", 0.1667, 0.6667, 0.4382], ["Ga", 0.3333, 1.0, 0.4382], ["Ga", 0.1667, 0.1667, 0.4382], ["Ga", 0.3333, 0.5, 0.4382], ["Ga", 0.5, 0.8333, 0.4382], ["Ga", 0.5, 0.3333, 0.4382], ["Ga", 0.6667, 0.6667, 0.4382], ["Ga", 0.8333, 1.0, 0.4382], ["Ga", 0.6667, 0.1667, 0.4382], ["Ga", 0.8333, 0.5, 0.4382], ["Ga", 0.0, 0.8333, 0.4382], ["Ga", 1.0, 0.3333, 0.4382], ["N", 0.0, 0.5, 0.4244], ["N", 0.1667, 0.8333, 0.4244], ["N", 0.0, 0.0, 0.4244], ["N", 0.1667, 0.3333, 0.4244], ["N", 0.3333, 0.6667, 0.4244], ["N", 0.3333, 0.1667, 0.4244], ["N", 0.5, 0.5, 0.4244], ["N", 0.6667, 0.8333, 0.4244], ["N", 0.5, 0.0, 0.4244], ["N", 0.6667, 0.3333, 0.4244], ["N", 0.8333, 0.6667, 0.4244], ["N", 0.8333, 0.1667, 0.4244], ["Ga", 0.0, 0.5, 0.3821], ["Ga", 0.1667, 0.8333, 0.3821], ["Ga", 0.0, 0.0, 0.3821], ["Ga", 0.1667, 0.3333, 0.3821], ["Ga", 0.3333, 0.6667, 0.3821], ["Ga", 0.3333, 0.1667, 0.3821], ["Ga", 0.5, 0.5, 0.3821], ["Ga", 0.6667, 0.8333, 0.3821], ["Ga", 0.5, 0.0, 0.3821], ["Ga", 0.6667, 0.3333, 0.3821], ["Ga", 0.8333, 0.6667, 0.3821], ["Ga", 0.8333, 0.1667, 0.3821], ["N", 0.1667, 0.6667, 0.3682], ["N", 0.3333, 1.0, 0.3682], ["N", 0.1667, 0.1667, 0.3682], ["N", 0.3333, 0.5, 0.3682], ["N", 0.5, 0.8333, 0.3682], ["N", 0.5, 0.3333, 0.3682], ["N", 0.6667, 0.6667, 0.3682], ["N", 0.8333, 1.0, 0.3682], ["N", 0.6667, 0.1667, 0.3682], ["N", 0.8333, 0.5, 0.3682], ["N", 0.0, 0.8333, 0.3682], ["N", 1.0, 0.3333, 0.3682], ["H", 0.3333, 1.0, 0.3462], ["H", 0.1667, 0.1667, 0.3462], ["H", 0.3333, 0.5, 0.3462], ["H", 0.5, 0.8333, 0.3462], ["H", 0.6667, 0.6667, 0.3462], ["H", 0.6667, 0.1667, 0.3462], ["H", 0.8333, 0.5, 0.3462], ["H", 0.0, 0.8333, 0.3462], ["H", 1.0, 0.3333, 0.3462], ["Ga", 0.0102, 0.5058, 0.9994], ["Ga", 0.1748, 0.8413, 0.9972], ["Ga", 0.9972, 0.9963, 0.0008], ["Ga", 0.1612, 0.3286, 0.0007], ["Ga", 0.3381, 0.6692, 0.9994], ["Ga", 0.3323, 0.1681, 0.9995], ["Ga", 0.5017, 0.5017, 0.9998], ["Ga", 0.6686, 0.8351, 0.9995], ["Ga", 0.503, 0.0076, 0.0008], ["Ga", 0.6715, 0.3392, 0.0008], ["Ga", 0.836, 0.6688, 0.9994], ["Ga", 0.8311, 0.1692, 0.0041], ["N", 0.1742, 0.675, 0.0127], ["N", 0.3346, 0.0044, 0.0139], ["N", 0.1657, 0.1642, 0.0141], ["N", 0.3319, 0.4972, 0.0131], ["N", 0.5034, 0.8387, 0.0132], ["N", 0.5, 0.3344, 0.0131], ["N", 0.6684, 0.6678, 0.0143], ["N", 0.8335, 0.0007, 0.0142], ["N", 0.6651, 0.172, 0.0161], ["N", 0.8412, 0.5047, 0.0133], ["N", 0.0043, 0.8326, 0.0131], ["N", 0.0021, 0.337, 0.0152], ["Ga", 0.1679, 0.6685, 0.0553], ["Ga", 0.3329, 0.0002, 0.0558], ["Ga", 0.1667, 0.1663, 0.0562], ["Ga", 0.3332, 0.4995, 0.0557], ["Ga", 0.5007, 0.8343, 0.0557], ["Ga", 0.4996, 0.3332, 0.0557], ["Ga", 0.6671, 0.6669, 0.056], ["Ga", 0.8331, 0.9993, 0.0564], ["Ga", 0.6656, 0.1673, 0.0572], ["Ga", 0.8349, 0.501, 0.0557], ["Ga", 0.001, 0.8326, 0.0555], ["Ga", 0.0009, 0.3347, 0.0567], ["N", 0.0, 0.5, 0.07], ["N", 0.1667, 0.8333, 0.07], ["N", 0.0, 0.0, 0.07], ["N", 0.1667, 0.3333, 0.07], ["N", 0.3333, 0.6667, 0.07], ["N", 0.3333, 0.1667, 0.07], ["N", 0.5, 0.5, 0.07], ["N", 0.6667, 0.8333, 0.07], ["N", 0.5, 0.0, 0.07], ["N", 0.6667, 0.3333, 0.07], ["N", 0.8333, 0.6667, 0.07], ["N", 0.8333, 0.1667, 0.07], ["Ga", 0.0, 0.5, 0.1123], ["Ga", 0.1667, 0.8333, 0.1123], ["Ga", 0.0, 0.0, 0.1123], ["Ga", 0.1667, 0.3333, 0.1123], ["Ga", 0.3333, 0.6667, 0.1123], ["Ga", 0.3333, 0.1667, 0.1123], ["Ga", 0.5, 0.5, 0.1123], ["Ga", 0.6667, 0.8333, 0.1123], ["Ga", 0.5, 0.0, 0.1123], ["Ga", 0.6667, 0.3333, 0.1123], ["Ga", 0.8333, 0.6667, 0.1123], ["Ga", 0.8333, 0.1667, 0.1123], ["N", 0.1667, 0.6667, 0.1262], ["N", 0.3333, 1.0, 0.1262], ["N", 0.1667, 0.1667, 0.1262], ["N", 0.3333, 0.5, 0.1262], ["N", 0.5, 0.8333, 0.1262], ["N", 0.5, 0.3333, 0.1262], ["N", 0.6667, 0.6667, 0.1262], ["N", 0.8333, 1.0, 0.1262], ["N", 0.6667, 0.1667, 0.1262], ["N", 0.8333, 0.5, 0.1262], ["N", 0.0, 0.8333, 0.1262], ["N", 1.0, 0.3333, 0.1262], ["Ga", 0.1667, 0.6667, 0.1685], ["Ga", 0.3333, 1.0, 0.1685], ["Ga", 0.1667, 0.1667, 0.1685], ["Ga", 0.3333, 0.5, 0.1685], ["Ga", 0.5, 0.8333, 0.1685], ["Ga", 0.5, 0.3333, 0.1685], ["Ga", 0.6667, 0.6667, 0.1685], ["Ga", 0.8333, 1.0, 0.1685], ["Ga", 0.6667, 0.1667, 0.1685], ["Ga", 0.8333, 0.5, 0.1685], ["Ga", 0.0, 0.8333, 0.1685], ["Ga", 1.0, 0.3333, 0.1685], ["N", 0.0, 0.5, 0.1823], ["N", 0.1667, 0.8333, 0.1823], ["N", 0.0, 0.0, 0.1823], ["N", 0.1667, 0.3333, 0.1823], ["N", 0.3333, 0.6667, 0.1823], ["N", 0.3333, 0.1667, 0.1823], ["N", 0.5, 0.5, 0.1823], ["N", 0.6667, 0.8333, 0.1823], ["N", 0.5, 0.0, 0.1823], ["N", 0.6667, 0.3333, 0.1823], ["N", 0.8333, 0.6667, 0.1823], ["N", 0.8333, 0.1667, 0.1823], ["Ga", 0.0, 0.5, 0.2247], ["Ga", 0.1667, 0.8333, 0.2247], ["Ga", 0.0, 0.0, 0.2247], ["Ga", 0.1667, 0.3333, 0.2247], ["Ga", 0.3333, 0.6667, 0.2247], ["Ga", 0.3333, 0.1667, 0.2247], ["Ga", 0.5, 0.5, 0.2247], ["Ga", 0.6667, 0.8333, 0.2247], ["Ga", 0.5, 0.0, 0.2247], ["Ga", 0.6667, 0.3333, 0.2247], ["Ga", 0.8333, 0.6667, 0.2247], ["Ga", 0.8333, 0.1667, 0.2247], ["N", 0.1667, 0.6667, 0.2385], ["N", 0.3333, 1.0, 0.2385], ["N", 0.1667, 0.1667, 0.2385], ["N", 0.3333, 0.5, 0.2385], ["N", 0.5, 0.8333, 0.2385], ["N", 0.5, 0.3333, 0.2385], ["N", 0.6667, 0.6667, 0.2385], ["N", 0.8333, 1.0, 0.2385], ["N", 0.6667, 0.1667, 0.2385], ["N", 0.8333, 0.5, 0.2385], ["N", 0.0, 0.8333, 0.2385], ["N", 1.0, 0.3333, 0.2385], ["H", 0.3333, 1.0, 0.2605], ["H", 0.1667, 0.1667, 0.2605], ["H", 0.3333, 0.5, 0.2605], ["H", 0.5, 0.8333, 0.2605], ["H", 0.6667, 0.6667, 0.2605], ["H", 0.6667, 0.1667, 0.2605], ["H", 0.8333, 0.5, 0.2605], ["H", 0.0, 0.8333, 0.2605], ["H", 1.0, 0.3333, 0.2605], ["Ga", 0.2431, 0.832, 0.7328], ["Ga", 0.6021, 0.1677, 0.6706], ["O", 0.0591, 0.5036, 0.9608], ["O", 0.7221, 0.8317, 0.6492], ["O", 0.4266, 0.638, 0.7905], ["O", 0.8686, 0.9558, 0.8586], ["Ga", 0.6739, 0.1108, 0.7805], ["Al", 0.668, 0.5985, 0.8876], ["O", 0.0499, 0.7258, 0.73], ["Al", 0.7134, 0.4975, 0.7768], ["O", 0.5808, 0.8548, 0.8349], ["O", 0.6429, 0.0392, 0.8791], ["O", 0.539, 0.4366, 0.6441], ["O", 0.7898, 0.1232, 0.748], ["O", 0.5492, 0.1476, 0.7577], ["O", 0.1083, 0.2691, 0.9622], ["O", 0.9695, 0.4809, 0.6432], ["O", 0.5796, 0.5551, 0.693], ["O", 0.1581, 0.0424, 0.8587], ["O", 0.0519, 0.2719, 0.7432], ["O", 0.0953, 0.197, 0.8096], ["O", 0.7365, 0.3204, 0.8639], ["O", 0.6736, 0.8178, 0.96], ["Al", 0.155, 0.009, 0.6633], ["O", 0.1696, 0.4008, 0.6414], ["O", 0.3989, 0.4057, 0.8112], ["Al", 0.3759, 0.0575, 0.9401], ["O", 0.8945, 0.9203, 0.7538], ["Ga", 0.7725, 0.3318, 0.8239], ["Ga", 0.3199, 0.5409, 0.664], ["O", 0.6806, 0.365, 0.9603], ["Ga", 0.3682, 0.1305, 0.7656], ["O", 0.7225, 0.195, 0.7012], ["O", 0.4122, 0.3061, 0.7583], ["O", 0.0325, 0.8786, 0.8058], ["O", 0.8036, 0.6719, 0.8625], ["O", 0.2974, 0.7177, 0.7523], ["Al", 0.4277, 0.463, 0.7726], ["O", 0.2571, 0.3839, 0.8642], ["O", 0.2761, 0.9967, 0.9069], ["Ga", 0.1373, 0.8129, 0.9213], ["Al", 0.5592, 0.9955, 0.8464], ["O", 0.31, 0.1603, 0.6494], ["Al", 0.1341, 0.1364, 0.9462], ["O", 0.8112, 0.1973, 0.9663], ["O", 0.3769, 0.9425, 0.8532], ["O", 0.9913, 0.978, 0.9606], ["Al", 0.6354, 0.6254, 0.6583], ["O", 0.5355, 0.1761, 0.9174], ["Al", 0.8226, 0.4861, 0.6579], ["O", 0.7596, 0.4364, 0.7456], ["O", 0.2904, 0.6239, 0.8475], ["Al", 0.024, 0.7016, 0.8109], ["O", 0.4542, 0.2252, 0.8616], ["Ga", 0.8073, 0.0551, 0.885], ["O", 0.2996, 0.1546, 0.9583], ["Al", 0.3146, 0.0477, 0.8706], ["O", 0.8386, 0.0209, 0.7011], ["Ga", 0.0065, 0.9745, 0.8878], ["O", 0.8005, 0.6279, 0.646], ["Al", 0.3292, 0.8535, 0.6641], ["O", 0.3436, 0.4994, 0.7438], ["Ga", 0.2286, 0.3795, 0.8247], ["O", 0.2192, 0.7186, 0.9081], ["Ga", 0.6388, 0.2677, 0.7263], ["O", 0.8621, 0.1527, 0.646], ["O", 0.6121, 0.5675, 0.7619], ["O", 0.8184, 0.267, 0.9192], ["O", 0.2944, 0.3623, 0.6863], ["O", 0.5818, 0.7625, 0.7273], ["Al", 0.2637, 0.6312, 0.7869], ["O", 0.858, 0.9743, 0.9133], ["Ga", 0.9761, 0.3219, 0.9459], ["Al", 0.8849, 0.1935, 0.7159], ["O", 0.9831, 0.8296, 0.9121], ["O", 0.1025, 0.986, 0.6983], ["O", 0.2268, 0.9703, 0.7509], ["Ga", 0.4627, 0.2839, 0.8224], ["Ga", 0.8996, 0.3645, 0.8867], ["O", 0.1928, 0.722, 0.8048], ["Al", 0.6745, 0.5123, 0.9436], ["O", 0.5255, 0.5153, 0.9596], ["O", 0.847, 0.4833, 0.6934], ["Ga", 0.2298, 0.5922, 0.9314], ["O", 0.2215, 0.8798, 0.9578], ["Al", 0.525, 0.6655, 0.9421], ["O", 0.6283, 0.922, 0.7755], ["Al", 0.5956, 0.2854, 0.8876], ["Ga", 0.7201, 0.7882, 0.8472], ["Ga", 0.1982, 0.3866, 0.7168], ["O", 0.8213, 0.7073, 0.7208], ["O", 0.3506, 0.8701, 0.7009], ["O", 0.9485, 0.5418, 0.8927], ["Ga", 0.244, 0.7561, 0.8471], ["O", 0.0816, 0.76, 0.85], ["Ga", 0.1383, 0.0566, 0.8191], ["Al", 0.5753, 0.789, 0.8004], ["O", 0.3712, 0.6624, 0.9606], ["Al", 0.8543, 0.9957, 0.6637], ["O", 0.8531, 0.2683, 0.7952], ["O", 0.1275, 0.157, 0.9081], ["O", 0.0075, 0.0076, 0.6465], ["Al", 0.6724, 0.2067, 0.9443], ["O", 0.6374, 0.4459, 0.9051], ["O", 0.6795, 0.6848, 0.9194], ["O", 0.4814, 0.6197, 0.6412], ["Al", 0.3911, 0.6683, 0.7287], ["O", 0.1113, 0.4103, 0.9142], ["O", 0.7179, 0.761, 0.8074], ["Ga", 0.0159, 0.2769, 0.7818], ["O", 0.8234, 0.6684, 0.9592], ["O", 0.6953, 0.3147, 0.6448], ["O", 0.5153, 0.2416, 0.6951], ["Al", 0.8816, 0.5846, 0.7227], ["Al", 0.9266, 0.6154, 0.8625], ["O", 0.1579, 0.4499, 0.7964], ["O", 0.0197, 0.3257, 0.6951], ["O", 0.3237, 0.118, 0.8065], ["Al", 0.8355, 0.8343, 0.939], ["Ga", 0.8708, 0.8116, 0.7853], ["O", 0.3989, 0.6024, 0.9121], ["O", 0.5152, 0.0631, 0.9625], ["Ga", 0.4309, 0.3278, 0.6748], ["O", 0.3053, 0.7023, 0.6464], ["O", 0.9155, 0.5264, 0.8288], ["O", 0.9572, 0.2375, 0.8734], ["Ga", 0.3837, 0.5825, 0.8735], ["O", 0.2774, 0.5811, 0.6996], ["O", 0.6422, 0.381, 0.8065], ["O", 0.8797, 0.6467, 0.7836], ["Al", 0.641, 0.6375, 0.7255], ["Ga", 0.9962, 0.3392, 0.6576], ["O", 0.492, 0.0052, 0.6492], ["O", 0.6172, 0.1247, 0.8187], ["Ga", 0.7353, 0.9373, 0.74], ["Al", 0.1239, 0.2955, 0.89], ["O", 0.1884, 0.8748, 0.6485], ["Ga", 0.0057, 0.8764, 0.7273], ["O", 0.5615, 0.6256, 0.8632]]}, "definitions": "The barrier for holes is the channel's valence edge less the insulator's, and that for electrons is the insulator's conduction edge less the channel's. By our own rule, the glass's valence edge passes over one filled level for every 20 anions, which in oxides usually puts it 0.2 to 0.7 eV under the highest, and with nitrogen can put it further. Its conduction edge passes over up to as many empty levels that are spread over fewer than ten atoms.", "notes_on_the_results": {"known_limit": "Against 12 measured cases on GaN and SiC, ten of this method's conduction edges were within about 0.8 eV, as often high as low. MgO's was about 3 eV too low, and that of an oxide of Al and Ti 1.5 eV too high. So a change in the barrier for electrons between insulators was no better than predicting none. "}, "run_times": ["r²SCAN and HSE06 on the channel's crystal (4 atoms): 11 s on 16 vCPUs (Intel Xeon).", "melt, quench and vibrations of the glass with PET-MAD, 6 runs (125 atoms): 2,563 to 3,198 s each on 4 vCPUs (AMD EPYC).", "r²SCAN relaxation of the glass in the DFT code, 6 runs (125 atoms): 83 to 258 s each on 16 vCPUs (AMD EPYC).", "levels of the glass in the DFT code, once with HSE06 and twice with dielectric-dependent PBE0, 6 runs (125 atoms): 264 to 330 s each on 16 vCPUs (AMD EPYC).", "melt and quench of the insulator on the channel with PET-MAD, 10 runs (307 atoms): 721 to 1,979 s each on 16 vCPUs (AMD EPYC, Intel Xeon).", "r²SCAN relaxation of the stack in the DFT code, 10 runs (397 atoms): 374 to 680 s each on 16 vCPUs (AMD EPYC, Intel Xeon)."]}